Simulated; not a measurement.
{"formula": "ScInW2O8", "space_group": "P-3m1", "property": "surface energy and band edges", "of": {"face": "(1 0 -1 2)", "termination": "half a plane of O, with O at 0.55 Å beneath it as cut"}, "method": {"name": "r²SCAN+U (U = 3 eV on W) on a slab, with HSE06 for the band edges that are marked so", "program": "dft", "known_error": "In our tests on ten faces, ionisation energies were on average 0.4 eV off in HSE06 and 0.8 in r²SCAN, and up to 1.1 and 1.7 too low (MgO), and seven faces' affinities 0.3 and 0.4 eV off on average, and up to 0.9 and 1.2; the surface energy is untested. No slab in those tests had a U."}, "notes": ["The band edges are the crystal's own, and leave out the face's states in the gap.", "The cut leaves half of one plane on each side, and a face that ends in a whole plane can have very different values.", "With a U, the d or f electrons at a face may have several states, and no other was sought.", "The slab is bare and stoichiometric. A learned potential (PET-OMat) chose its cut and starting positions, from which r²SCAN+U relaxed it, with its middle held. A reconstruction may have been missed.", "The values leave out spin–orbit coupling.", "The remaining notes are on the crystal's structure and ground state.", "In our tests on oxides, the gap in r²SCAN with a U missed measured ones by 0.5 eV on average, and was about as often too wide as too narrow."], "caution": "Some of these results are doubtful; see the notes after them.", "structure": {"cell": {"a": 5.839, "c": 7.306}, "sites": [["Sc", "1a", 0, 0, 0], ["In", "1b", 0, 0, 0.5], ["W", "2d", "1/3", "2/3", 0.2492], ["O", "2d", "1/3", "2/3", 0.4872], ["O", "6i", 0.1653, 0.8347, 0.1712]], "relaxed_in": "r²SCAN+U (U = 3 eV on W)", "starting_structure": "a calculated one from the Open Quantum Materials Database", "slab": {"atoms": 72, "thickness_A": 17.8, "surface_cell": {"a": 5.84, "b": 12.48, "gamma": 90.0}}}, "values": {"surface_energy_J_per_m2": 0.45, "ionisation_energy_eV": 6.91, "electron_affinity_eV": 3.28, "ionisation_energy_hse06_eV": 7.36, "electron_affinity_hse06_eV": 3.01, "gap_at_face_eV": 2.64, "filled_surface_states_above_valence_top_eV": 0.67, "empty_surface_states_below_conduction_bottom_eV": 0.32, "tensile_surface_stress_averaged_over_directions_N_per_m": -0.3, "outer_atoms_move_out_from_slab_middle_A": {"O": 0.03}}, "ground_state": {"method": "r²SCAN+U", "program": "dft", "energy_above_hull_meV_per_atom": 103, "magnetic_order": "none"}, "notes_on_the_results": {"notes": ["Relaxing moves O atoms by up to 1.1 Å, so the values are of a face that has rearranged, and may no longer end as it was cut.", "The cut breaks 5.5 Sc–O (2.09 Å) and 2.7 In–O (2.93 Å) bonds per nm², besides 2.7 In–O (3.37 Å) contacts, for the two new faces together.", "Another cut of this face, which the learned potential puts about as low or lower, wasn't calculated to the end or failed a check."]}, "run_times": {"this_property": ["The learned potential PET-OMat, first guess at the structure, which DFT may not use (12 atoms): 14 s on 4 vCPUs (AMD EPYC).", "The learned potential PET-OMat, screening and relaxations of candidate slabs, 3 runs (at most 128 atoms): from 2.0 min (1 face) to 17 min (12 faces) on 16 vCPUs (AMD EPYC), summing to 23 min.", "r²SCAN+U relaxation in a fixed cell, 7 runs (6 k-points, cell with vacuum): from 30 s (48 atoms, 6 steps) to 89 s (72 atoms, 10 steps) on 16 vCPUs (AMD EPYC), summing to 5.9 min.", "r²SCAN+U single point, 8 runs (cell with vacuum): from 20 s (48 atoms, 6 k-points) to 44 s (72 atoms, 8 k-points) on 16 vCPUs (AMD EPYC), summing to 3.6 min.", "r²SCAN+U single point, 5 runs: from 11 s (12 atoms, 72 k-points) to 35 s (48 atoms, 3 k-points, cell with vacuum) on 4 vCPUs (AMD EPYC), summing to 1.8 min.", "r²SCAN+U single point with band energies, 3 runs (72 atoms, 8 k-points, bands at 18 k-points, cell with vacuum): 64 to 84 s each on 16 vCPUs (AMD EPYC), summing to 3.8 min.", "r²SCAN+U single point with band energies (12 atoms, 36 k-points, bands at 1 k-point): 8 s on 4 vCPUs (AMD EPYC).", "HSE06 single point with band energies (12 atoms, 36 k-points, bands at 3 k-points): 17 s on 16 vCPUs (AMD EPYC).", "HSE06 single point, 3 runs (48 atoms, cell with vacuum): from 44 s (3 k-points) to 77 s (6 k-points) on 16 vCPUs (AMD EPYC), summing to 2.8 min.", "Together these used 11 vCPU-hours.", "These runs were for 4 cuts of its faces together."]}}